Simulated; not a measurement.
{"formula": "Fr2RbCuF6", "space_group": "Fm-3m", "property": "magnetic ordering temperature, exchange couplings and magnons", "method": {"name": "r²SCAN fit to collinear orders' energies, with a classical Monte Carlo", "program": "The DFT code and UppASD 6.0.2", "known_error": "Our tests had too few crystals with such spins to give its error."}, "notes": ["The couplings are from the energies of collinear orders, with the relaxed crystal held. 10 runs were made, in cells of up to 40 atoms. The k-meshes have 12 to 36 points.", "The Curie–Weiss temperature is much rougher than an ordering temperature, and can have the wrong sign where couplings compete.", "With the same couplings, quantum spins S would have mean-field and Curie–Weiss temperatures (S + 1)/S times as large as these classical ones.", "The values leave out spin–orbit coupling.", "The remaining notes are on the crystal's structure and ground state.", "Nearly all the compounds of Fr from which the hull is built are copies of like elements' compounds, so a missing competing phase is likelier than usual.", "r²SCAN can choose the wrong magnetic order, or give one to a crystal that really has none."], "caution": "Some of these results are doubtful; see the notes after them.", "values": {"neel_temperature_K": null}, "structure": {"cell": {"a": 9.208}, "sites": [["Fr", "8c", 0.25, 0.25, 0.25], ["Rb", "4a", 0, 0, 0], ["Cu", "4b", 0.5, 0.5, 0.5], ["F", "24e", 0.2933, 0, 0]], "relaxed_in": "r²SCAN", "starting_structure": "a guess, made by putting other elements into another crystal's structure, with its cell estimated from like compounds, by learned potentials and a fit to DFT's volumes"}, "ground_state": {"method": "r²SCAN", "program": "dft", "energy_above_hull_meV_per_atom": 0, "magnetic_order": "antiferromagnetic"}, "notes_on_the_results": {"notes": ["This fit gave KCuF₃ five times its measured temperature, so with spins on Cu none of the figures below is given as a value.", "They are fitted to E = −Σ J e·e over pairs of unit vectors, so a positive J favours parallel spins. There are 2 couplings, out to 9.2 Å, which take in those of longer bonds. The fit misses the energies by 0.00 meV per spin, where those energies span 1.5 meV per spin. The spins are Cu 2.0 μB, by the orders' net moments.", "The chief couplings in meV, each with the first atom's number of such neighbours and how their spins lie: Cu–Cu 0.00 (12 at 6.51 Å, half opposed), −0.24 (6 at 9.21 Å, opposed).", "All of one atom's couplings add up to: Cu +1.45 meV. In such a sum each counts as positive where it favours this order. In the model, parallel spins lie 1.4 meV per spin above this order, with the structure held.", "In the model this order is stable against every small turn, so no spiral, canting or other order lies lower.", "In a classical Monte Carlo (UppASD) it orders at 4.1 K, against 5.6 K in mean field. The order's stiffness depends on distant couplings, which stand in for all longer ones, so the Monte Carlo's figure is rough. The Curie–Weiss temperature is −5.4 K for these classical spins.", "Magnons, by UppASD's linear spin-wave theory without anisotropy: their band is 1.5 meV wide, and long waves travel at 1.2 km/s. But the long waves depend too much on distant couplings for that to be given as a value.", "The remaining notes are on the crystal's structure and ground state.", "Without a U, the gap in r²SCAN of a compound with moments on an open d shell can be several times too narrow."]}, "run_times": {"this_property": ["r²SCAN single point, 4 runs (20 atoms, 36 k-points, spin-polarised): 36 to 57 s each on 4 vCPUs (Intel Xeon), summing to 3.1 min.", "r²SCAN single point, 6 runs (40 atoms, spin-polarised): from 35 s to 58 s (both of those: 12 k-points) on 16 vCPUs (Intel Xeon), summing to 4.7 min.", "UppASD, classical Heisenberg Monte Carlo temperature scan with the model's ground state and spin waves (2 spins and 18 couplings per cell, supercells of some thousands of spins): 20 s on 16 vCPUs (AMD EPYC).", "Together these used 93 vCPU-minutes."]}}